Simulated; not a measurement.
{"formula": "NbAuAl", "space_group": "P-6m2", "property": "electric field gradients and quadrupole couplings", "method": {"name": "r²SCAN", "program": "dft", "known_error": "These runs use's own PAW data, which differ from the ground state's."}, "notes": ["The gradients are for atoms at rest. Vzz is the tensor's principal value of largest size. A coupling is the size of eQVzz/h, for the isotope's tabulated quadrupole moment Q (Stone, IAEA, INDC(NDS)-0833, 2021).", "Spin–orbit coupling is left out, which can move the gradients at and beside Au. In our tests it moved some heavy elements' by next to nothing, and Bi's in Bi₂Se₃ by over half."], "caution": "Some of these results are doubtful; see the notes after them.", "values": {"sites": {"Nb": {"Vzz_1e21_V_per_m2": -16.2, "asymmetry": 0.0, "isotope": "93Nb", "quadrupole_coupling_size_MHz": 126, "highest_NQR_line_MHz": 20.9}, "Au": {"Vzz_1e21_V_per_m2": 11.7, "asymmetry": 0.0, "Vzz_axis": "along c", "isotope": "197Au", "quadrupole_coupling_size_MHz": 155, "highest_NQR_line_MHz": 77.7}, "Al": {"Vzz_1e21_V_per_m2": 2.18, "asymmetry": 0.0, "isotope": "27Al", "quadrupole_coupling_size_MHz": 7.72, "highest_NQR_line_MHz": 2.32}}}, "structure": {"cell": {"a": 4.385, "c": 3.038}, "sites": [["Nb", "1a", 0, 0, 0], ["Au", "1d", "1/3", "2/3", 0.5], ["Al", "1f", "2/3", "1/3", 0.5]], "relaxed_in": "r²SCAN", "starting_structure": "a calculated one from the Alexandria database"}, "ground_state": {"method": "r²SCAN", "program": "dft", "energy_above_hull_meV_per_atom": 113, "magnetic_order": "none"}, "notes_on_the_results": {"notes": ["By Löwdin's projections in the DFT code, Au's d orbitals hold 9.51 electrons, and dxy + dx²−y² − (dxz + dyz)/2 − dz² is −0.12, with z along the axis of Vzz. These counts move charge from anions to cations, so they compare only between sites with like neighbours, and to about 0.03 electron. A positive imbalance makes Vzz more positive, but uneven p orbitals, which aren't counted, often outweigh it.", "The gradient at Au is less sure than the known error says. Those of linear gold(I) were 11 to 38% too small, and those of square-planar gold(III) up to 1.9 mm/s off, most of all where the measured one is near zero.", "At Nb and Al, a coarser mesh of k-points may change the gradient by up to a quarter, or by 0.04 × 10²¹ V/m² where it is small."]}, "run_times": {"this_property": ["r²SCAN single point with electric field gradients (3 atoms, 25,012 k-points): 78 s on 4 vCPUs (Intel Xeon).", "r²SCAN single point with electric field gradients on a coarser k-mesh as a check (3 atoms, 9,747 k-points): 55 s on 4 vCPUs (Intel Xeon).", "r²SCAN single point (3 atoms, 4,950 k-points): 18 s on 4 vCPUs (Intel Xeon).", "Together these used 10 vCPU-minutes."]}}